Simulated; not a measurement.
{"formula": "Fe3Rh3Pd2", "space_group": "Immm", "property": "plasma frequency and Fermi velocity", "method": {"name": "r²SCAN", "program": "The DFT code and BoltzTraP2 26.3.1", "known_error": "In our tests on 28 metals, its plasma frequencies missed the measured ones by 13% in the median and were mostly too high, most of all in the magnets Fe and FeSn, at 1.7 and 2.6 times the measured."}, "notes": ["BoltzTraP2 interpolated the bands from 2144 irreducible k-points. The sums over the Fermi surface are at 300 K, without spin–orbit coupling. The plasma frequency is Drude's, unscreened. All electrons are taken to have one mean free path λ, which isn't calculated. Correlations that make electrons heavier are left out.", "These are the figures of the magnetic order that is given, and can change much with that order.", "The remaining notes are on the crystal's structure and ground state.", "r²SCAN puts the magnetic metals Cr, Fe and Co too low in energy beside many of their compounds, so one that has been made can seem unstable, most of all where that element is among its competing phases.", "r²SCAN can give a metal moments that are too large, or that the real one lacks, and can choose the wrong order."], "caution": "The crystal's structure or ground state is in some doubt; see the notes after the results.", "values": {"plasma_frequency_eV": 4.96, "rms_fermi_velocity_1e5_m_per_s": 4.87, "resistivity_times_mean_free_path_1e-16_ohm_m2": 13.3, "lowest_plasma_frequency_eV": 4.83, "highest_plasma_frequency_eV": 5.13, "resistivity_times_mean_free_path_along_best_axis_1e-16_ohm_m2": 10.9, "resistivity_times_mean_free_path_along_worst_axis_1e-16_ohm_m2": 17.7, "spin_polarisation_of_current_percent": 68}, "structure": {"cell": {"a": 3.07, "b": 4.261, "c": 17.002}, "sites": [["Fe", "2a", 0, 0, 0], ["Fe", "4j", 0.5, 0, 0.3779], ["Rh", "2c", 0.5, 0.5, 0], ["Rh", "4j", 0.5, 0, 0.1207], ["Pd", "4i", 0, 0, 0.2625]], "relaxed_in": "r²SCAN", "starting_structure": "a calculated one from the Alexandria database"}, "ground_state": {"method": "r²SCAN", "program": "dft", "energy_above_hull_meV_per_atom": 50, "magnetic_order": "ferromagnetic"}, "notes_on_the_results": {"notes": ["The plasma frequency is 5.13 eV along a, 4.92 along b and 4.83 along c, with a root mean square of 4.96.", "The resistivity times λ is 10.9 × 10⁻¹⁶ Ω m² along b, 13.0 along a and 17.7 along c, with a harmonic mean of 13.3.", "The mean plasma frequency is 4.55 eV for the majority spin and 1.97 eV for the minority spin, which add in squares. In these sums the two spins have 0.12 and 0.43 states per eV and atom, with root-mean-square velocities of 9.52 and 2.19 × 10⁵ m/s. With one relaxation time, the current's spin polarisation is 68%, in favour of the majority spin.", "The remaining notes are on the crystal's structure and ground state.", "The crystal's relaxation moved far from the starting structure.", "The ground state leaves out spin–orbit coupling, which is strong on Rh, and can change or remove the moments, and with them the order and any gap."]}, "run_times": {"this_property": ["r²SCAN single point with band energies, 12 runs (8 atoms, 768 k-points, spin-polarised): from 17 s (bands at 120 k-points) to 57 s (bands at 320 k-points) on 16 vCPUs, summing to 6.0 min.", "BoltzTraP2, band interpolation and Boltzmann transport, 4 runs (8 atoms, 17 bands): from 46 s (120 irreducible k-points) to 81 s (2,144 irreducible k-points) on 4 vCPUs (Intel Xeon), summing to 4.0 min.", "Together these used 1.9 vCPU-hours."]}}